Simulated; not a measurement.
{"formula": "Rb5Li6B11O22", "space_group": "C2", "property": "Raman spectrum", "method": {"name": "harmonic modes at Γ, from force constants, Born charges and Raman tensors by perturbation theory in r²SCAN, with Placzek's formula for a powder's areas at 532 nm and 300 K, off resonance", "program": "The DFT code, with our own scripts for the modes, their symmetries and their areas", "known_error": "In our tests on 40 insulators, half of 110 measured Raman lines were met within 1.4%, and nine in ten within 7%; the line of largest area was the one that is measured strongest in 8 of 10 crystals (whose spectra we took from memory), and no efficiency was set against a measured one."}, "notes": ["Strongest means of largest area. Widths aren't calculated, and a narrow line may stand taller.", "Only a few kinds of bond are examined in naming a mode's motion, so it may also stretch others.", "Stability away from Γ wasn't calculated.", "The remaining notes are on the crystal's structure and ground state.", "The gap in r²SCAN is typically 20 to 30% too narrow, by our tests."], "caution": "Some of these results are doubtful; see the notes after them.", "structure": {"cell": {"a": 11.636, "b": 7.111, "c": 13.756, "beta": 106.98}, "sites": [["Rb", "2a", 0, 0, 0], ["Rb", "4c", 0.1795, 0.145, 0.7873], ["Rb", "4c", 0.2019, 0.3383, 0.4112], ["Li", "4c", 0.0805, 0.5249, 0.5946], ["Li", "4c", 0.2084, 0.3115, 0.046], ["Li", "4c", 0.2254, 0.6758, 0.7678], ["B", "2b", 0, 0.1488, 0.5], ["B", "4c", 0.0053, 0.8547, 0.4093], ["B", "4c", 0.0127, 0.7161, 0.7654], ["B", "4c", 0.0485, 0.4173, 0.164], ["B", "4c", 0.1457, 0.5602, 0.9257], ["B", "4c", 0.1572, 0.9091, 0.3162], ["O", "2b", 0, 0.3376, 0.5], ["O", "2b", 0, 0.7477, 0.5], ["O", "4c", 0.0462, 0.0453, 0.5892], ["O", "4c", 0.0517, 0.5333, 0.2454], ["O", "4c", 0.0629, 0.4119, 0.9144], ["O", "4c", 0.0633, 0.75, 0.6813], ["O", "4c", 0.07, 0.8637, 0.2253], ["O", "4c", 0.1181, 0.7105, 0.8587], ["O", "4c", 0.1305, 0.8771, 0.4067], ["O", "4c", 0.1408, 0.3125, 0.1587], ["O", "4c", 0.2362, 0.4805, 0.6831], ["O", "4c", 0.2504, 0.0558, 0.0012]], "relaxed_in": "r²SCAN", "starting_structure": "a measured one from the Crystallography Open Database"}, "values": {"lines_allowed_by_symmetry": 129, "strongest_line_cm-1": 578, "strongest_line_percent_of_area": 6, "strongest_line_efficiency_1e-9_per_cm_per_sr": 3.3, "total_efficiency_1e-9_per_cm_per_sr": 53, "lines": [{"frequency_cm-1": 41, "symmetry": "B", "area_percent_of_strongest": null, "kinetic_energy_and_motion": "Rb 53%, O 35%"}, {"frequency_cm-1": 46, "symmetry": "A", "area_percent_of_strongest": null, "kinetic_energy_and_motion": "Rb 87%"}, {"frequency_cm-1": 46, "symmetry": "B", "area_percent_of_strongest": null, "kinetic_energy_and_motion": "Rb 74%, O 22%"}, {"frequency_cm-1": 49, "symmetry": "A", "area_percent_of_strongest": null, "kinetic_energy_and_motion": "Rb 76%, O 17%"}, {"frequency_cm-1": 51, "symmetry": "B", "area_percent_of_strongest": 27, "kinetic_energy_and_motion": "Rb 84%"}, {"frequency_cm-1": 53, "symmetry": "A", "area_percent_of_strongest": 55, "kinetic_energy_and_motion": "Rb 83%"}, {"frequency_cm-1": 60, "symmetry": "B", "area_percent_of_strongest": 43, "kinetic_energy_and_motion": "Rb 92%"}, {"frequency_cm-1": 67, "symmetry": "A", "area_percent_of_strongest": 19, "kinetic_energy_and_motion": "Rb 67%, O 28%"}, {"frequency_cm-1": 71, "symmetry": "B", "area_percent_of_strongest": 14, "kinetic_energy_and_motion": "Rb 88%"}, {"frequency_cm-1": 76, "symmetry": "A", "area_percent_of_strongest": 28, "kinetic_energy_and_motion": "Rb 50%, O 38%"}, {"frequency_cm-1": 78, "symmetry": "B", "area_percent_of_strongest": 8, "kinetic_energy_and_motion": "Rb 54%, O 37%"}, {"frequency_cm-1": 79, "symmetry": "A", "area_percent_of_strongest": 21, "kinetic_energy_and_motion": "Rb 57%, O 33%"}, {"frequency_cm-1": 81, "symmetry": "A", "area_percent_of_strongest": 25, "kinetic_energy_and_motion": "Rb 64%, O 28%"}, {"frequency_cm-1": 85, "symmetry": "B", "area_percent_of_strongest": 10, "kinetic_energy_and_motion": "Rb 59%, O 33%"}, {"frequency_cm-1": 94, "symmetry": "A", "area_percent_of_strongest": 24, "kinetic_energy_and_motion": "Rb 65%, O 30%"}, {"frequency_cm-1": 96, "symmetry": "B", "area_percent_of_strongest": 12, "kinetic_energy_and_motion": "O 52%, Rb 42%"}, {"frequency_cm-1": 98, "symmetry": "B", "area_percent_of_strongest": 14, "kinetic_energy_and_motion": "Rb 48%, O 45%"}, {"frequency_cm-1": 100, "symmetry": "A", "area_percent_of_strongest": 9, "kinetic_energy_and_motion": "O 62%, Rb 22%"}, {"frequency_cm-1": 114, "symmetry": "B", "area_percent_of_strongest": 14, "kinetic_energy_and_motion": "O 56%, Rb 28%"}, {"frequency_cm-1": 115, "symmetry": "A", "area_percent_of_strongest": 51, "kinetic_energy_and_motion": "O 59%, Rb 25%; bends B₁₁O₂₂ groups"}, {"frequency_cm-1": 120, "symmetry": "B", "area_percent_of_strongest": 9, "kinetic_energy_and_motion": "O 73%; bends B₁₁O₂₂ groups"}, {"frequency_cm-1": 128, "symmetry": "B", "area_percent_of_strongest": 4, "kinetic_energy_and_motion": "O 47%, Rb 38%"}, {"frequency_cm-1": 128, "symmetry": "A", "area_percent_of_strongest": 6, "kinetic_energy_and_motion": "O 52%, Rb 44%"}, {"frequency_cm-1": 137, "symmetry": "B", "area_percent_of_strongest": 13, "kinetic_energy_and_motion": "O 75%; bends B₁₁O₂₂ groups"}, {"frequency_cm-1": 150, "symmetry": "B", "area_percent_of_strongest": 11, "kinetic_energy_and_motion": "O 83%; bends B₁₁O₂₂ groups"}, {"frequency_cm-1": 151, "symmetry": "A", "area_percent_of_strongest": 17, "kinetic_energy_and_motion": "O 74%; bends B₁₁O₂₂ groups"}, {"frequency_cm-1": 159, "symmetry": "A", "area_percent_of_strongest": 67, "kinetic_energy_and_motion": "O 88%; bends B₁₁O₂₂ groups"}, {"frequency_cm-1": 170, "symmetry": "B", "area_percent_of_strongest": 6, "kinetic_energy_and_motion": "O 76%; bends B₁₁O₂₂ groups"}, {"frequency_cm-1": 177, "symmetry": "A", "area_percent_of_strongest": 25, "kinetic_energy_and_motion": "O 76%, B 18%; bends B₁₁O₂₂ groups"}, {"frequency_cm-1": 184, "symmetry": "B", "area_percent_of_strongest": 10, "kinetic_energy_and_motion": "O 87%; bends B₁₁O₂₂ groups"}, {"frequency_cm-1": 188, "symmetry": "A", "area_percent_of_strongest": 30, "kinetic_energy_and_motion": "O 84%; bends B₁₁O₂₂ groups"}, {"frequency_cm-1": 191, "symmetry": "B", "area_percent_of_strongest": 45, "kinetic_energy_and_motion": "O 81%; bends B₁₁O₂₂ groups"}, {"frequency_cm-1": 213, "symmetry": "A", "area_percent_of_strongest": 35, "kinetic_energy_and_motion": "O 84%; bends B₁₁O₂₂ groups"}, {"frequency_cm-1": 217, "symmetry": "B", "area_percent_of_strongest": 40, "kinetic_energy_and_motion": "O 77%; bends B₁₁O₂₂ groups"}, {"frequency_cm-1": 222, "symmetry": "A", "area_percent_of_strongest": 39, "kinetic_energy_and_motion": "O 82%; bends B₁₁O₂₂ groups"}, {"frequency_cm-1": 253, "symmetry": "A", "area_percent_of_strongest": 3, "kinetic_energy_and_motion": "O 53%, Li 35%; bends B₁₁O₂₂ groups"}, {"frequency_cm-1": 254, "symmetry": "B", "area_percent_of_strongest": "<1", "kinetic_energy_and_motion": "O 83%; bends B₁₁O₂₂ groups"}, {"frequency_cm-1": 269, "symmetry": "A", "area_percent_of_strongest": 6, "kinetic_energy_and_motion": "Li 66%, O 28%"}, {"frequency_cm-1": 275, "symmetry": "B", "area_percent_of_strongest": "<1", "kinetic_energy_and_motion": "Li 86%"}, {"frequency_cm-1": 290, "symmetry": "B", "area_percent_of_strongest": "<1", "kinetic_energy_and_motion": "O 73%, Li 16%; bends B₁₁O₂₂ groups"}, {"frequency_cm-1": 300, "symmetry": "A", "area_percent_of_strongest": 8, "kinetic_energy_and_motion": "Li 65%, O 29%"}, {"frequency_cm-1": 309, "symmetry": "B", "area_percent_of_strongest": "<1", "kinetic_energy_and_motion": "Li 55%, O 39%"}, {"frequency_cm-1": 316, "symmetry": "A", "area_percent_of_strongest": 15, "kinetic_energy_and_motion": "O 60%, Li 32%; bends B₁₁O₂₂ groups"}, {"frequency_cm-1": 323, "symmetry": "B", "area_percent_of_strongest": "<1", "kinetic_energy_and_motion": "O 73%, Li 21%; bends B₁₁O₂₂ groups"}, {"frequency_cm-1": 328, "symmetry": "B", "area_percent_of_strongest": "<1", "kinetic_energy_and_motion": "O 69%, Li 19%; bends B₁₁O₂₂ groups"}, {"frequency_cm-1": 330, "symmetry": "A", "area_percent_of_strongest": 4, "kinetic_energy_and_motion": "O 69%, Li 23%; bends B₁₁O₂₂ groups"}, {"frequency_cm-1": 334, "symmetry": "B", "area_percent_of_strongest": 2, "kinetic_energy_and_motion": "Li 65%, O 32%"}, {"frequency_cm-1": 362, "symmetry": "A", "area_percent_of_strongest": 3, "kinetic_energy_and_motion": "Li 65%, O 29%"}, {"frequency_cm-1": 365, "symmetry": "B", "area_percent_of_strongest": 1, "kinetic_energy_and_motion": "O 61%, Li 34%; bends B₁₁O₂₂ groups"}, {"frequency_cm-1": 373, "symmetry": "A", "area_percent_of_strongest": 2, "kinetic_energy_and_motion": "O 69%, Li 25%; bends B₁₁O₂₂ groups"}, {"frequency_cm-1": 387, "symmetry": "B", "area_percent_of_strongest": "<1", "kinetic_energy_and_motion": "O 73%, Li 22%; bends B₁₁O₂₂ groups"}, {"frequency_cm-1": 393, "symmetry": "B", "area_percent_of_strongest": 2, "kinetic_energy_and_motion": "O 81%; bends B₁₁O₂₂ groups"}, {"frequency_cm-1": 397, "symmetry": "A", "area_percent_of_strongest": 7, "kinetic_energy_and_motion": "O 78%, Li 17%; bends B₁₁O₂₂ groups"}, {"frequency_cm-1": 420, "symmetry": "B", "area_percent_of_strongest": 2, "kinetic_energy_and_motion": "O 48%, Li 47%"}, {"frequency_cm-1": 421, "symmetry": "A", "area_percent_of_strongest": 2, "kinetic_energy_and_motion": "Li 55%, O 42%"}, {"frequency_cm-1": 426, "symmetry": "A", "area_percent_of_strongest": 3, "kinetic_energy_and_motion": "O 57%, Li 32%; bends B₁₁O₂₂ groups"}, {"frequency_cm-1": 436, "symmetry": "B", "area_percent_of_strongest": "<1", "kinetic_energy_and_motion": "Li 54%, O 42%"}, {"frequency_cm-1": 441, "symmetry": "B", "area_percent_of_strongest": "<1", "kinetic_energy_and_motion": "Li 50%, O 41%"}, {"frequency_cm-1": 450, "symmetry": "A", "area_percent_of_strongest": 4, "kinetic_energy_and_motion": "O 56%, Li 38%; bends B₁₁O₂₂ groups"}, {"frequency_cm-1": 463, "symmetry": "B", "area_percent_of_strongest": 4, "kinetic_energy_and_motion": "O 66%, Li 29%; bends B₁₁O₂₂ groups"}, {"frequency_cm-1": 466, "symmetry": "A", "area_percent_of_strongest": 13, "kinetic_energy_and_motion": "Li 63%, O 34%"}, {"frequency_cm-1": 474, "symmetry": "B", "area_percent_of_strongest": 9, "kinetic_energy_and_motion": "O 50%, Li 41%"}, {"frequency_cm-1": 475, "symmetry": "A", "area_percent_of_strongest": 10, "kinetic_energy_and_motion": "O 55%, Li 34%; bends B₁₁O₂₂ groups"}, {"frequency_cm-1": 479, "symmetry": "B", "area_percent_of_strongest": 6, "kinetic_energy_and_motion": "O 58%, Li 32%; bends B₁₁O₂₂ groups"}, {"frequency_cm-1": 481, "symmetry": "A", "area_percent_of_strongest": 8, "kinetic_energy_and_motion": "O 66%, Li 25%; bends B₁₁O₂₂ groups"}, {"frequency_cm-1": 495, "symmetry": "A", "area_percent_of_strongest": 4, "kinetic_energy_and_motion": "O 56%, Li 33%; bends B₁₁O₂₂ groups"}, {"frequency_cm-1": 503, "symmetry": "A", "area_percent_of_strongest": 17, "kinetic_energy_and_motion": "Li 51%, O 41%"}, {"frequency_cm-1": 507, "symmetry": "B", "area_percent_of_strongest": 6, "kinetic_energy_and_motion": "Li 62%, O 33%"}, {"frequency_cm-1": 519, "symmetry": "B", "area_percent_of_strongest": 2, "kinetic_energy_and_motion": "O 67%, Li 21%; bends B₁₁O₂₂ groups"}, {"frequency_cm-1": 531, "symmetry": "B", "area_percent_of_strongest": 3, "kinetic_energy_and_motion": "Li 51%, O 39%"}, {"frequency_cm-1": 535, "symmetry": "A", "area_percent_of_strongest": 10, "kinetic_energy_and_motion": "O 68%, Li 20%; bends B₁₁O₂₂ groups"}, {"frequency_cm-1": 547, "symmetry": "B", "area_percent_of_strongest": "<1", "kinetic_energy_and_motion": "O 62%, Li 20%, B 18%; bends B₁₁O₂₂ groups"}, {"frequency_cm-1": 562, "symmetry": "A", "area_percent_of_strongest": 14, "kinetic_energy_and_motion": "Li 51%, O 39%"}, {"frequency_cm-1": 578, "symmetry": "A", "area_percent_of_strongest": 100, "kinetic_energy_and_motion": "O 63%, Li 19%, B 18%; bends B₁₁O₂₂ groups"}, {"frequency_cm-1": 602, "symmetry": "B", "area_percent_of_strongest": 1, "kinetic_energy_and_motion": "O 52%, Li 26%, B 22%; bends B₁₁O₂₂ groups"}, {"frequency_cm-1": 604, "symmetry": "A", "area_percent_of_strongest": 12, "kinetic_energy_and_motion": "O 46%, Li 33%, B 21%; bends B₁₁O₂₂ groups"}, {"frequency_cm-1": 612, "symmetry": "B", "area_percent_of_strongest": "<1", "kinetic_energy_and_motion": "O 62%, B 33%; bends B₁₁O₂₂ groups"}, {"frequency_cm-1": 618, "symmetry": "A", "area_percent_of_strongest": 8, "kinetic_energy_and_motion": "O 52%, B 31%, Li 17%; bends B₁₁O₂₂ groups"}, {"frequency_cm-1": 619, "symmetry": "B", "area_percent_of_strongest": 5, "kinetic_energy_and_motion": "Li 46%, O 42%"}, {"frequency_cm-1": 632, "symmetry": "B", "area_percent_of_strongest": 2, "kinetic_energy_and_motion": "O 58%, B 40%; bends B₁₁O₂₂ groups"}, {"frequency_cm-1": 632, "symmetry": "A", "area_percent_of_strongest": 2, "kinetic_energy_and_motion": "O 54%, B 25%, Li 21%; bends B₁₁O₂₂ groups"}, {"frequency_cm-1": 652, "symmetry": "B", "area_percent_of_strongest": 2, "kinetic_energy_and_motion": "O 66%, B 32%; bends B₁₁O₂₂ groups"}, {"frequency_cm-1": 690, "symmetry": "A", "area_percent_of_strongest": 5, "kinetic_energy_and_motion": "B 60%, O 37%; bends B₁₁O₂₂ groups"}, {"frequency_cm-1": 696, "symmetry": "B", "area_percent_of_strongest": 6, "kinetic_energy_and_motion": "B 60%, O 38%; bends B₁₁O₂₂ groups"}, {"frequency_cm-1": 697, "symmetry": "A", "area_percent_of_strongest": 32, "kinetic_energy_and_motion": "O 60%, B 39%"}, {"frequency_cm-1": 722, "symmetry": "B", "area_percent_of_strongest": 5, "kinetic_energy_and_motion": "B 69%, O 30%; bends B₁₁O₂₂ groups"}, {"frequency_cm-1": 727, "symmetry": "A", "area_percent_of_strongest": 17, "kinetic_energy_and_motion": "B 62%, O 37%; bends B₁₁O₂₂ groups"}, {"frequency_cm-1": 735, "symmetry": "B", "area_percent_of_strongest": "<1", "kinetic_energy_and_motion": "B 77%, O 23%; bends B₁₁O₂₂ groups"}, {"frequency_cm-1": 739, "symmetry": "A", "area_percent_of_strongest": 7, "kinetic_energy_and_motion": "B 53%, O 46%; bends B₁₁O₂₂ groups"}, {"frequency_cm-1": 748, "symmetry": "B", "area_percent_of_strongest": "<1", "kinetic_energy_and_motion": "O 59%, B 41%; bends B₁₁O₂₂ groups"}, {"frequency_cm-1": 750, "symmetry": "A", "area_percent_of_strongest": 2, "kinetic_energy_and_motion": "O 80%, B 18%; bends B₁₁O₂₂ groups"}, {"frequency_cm-1": 759, "symmetry": "A", "area_percent_of_strongest": 85, "kinetic_energy_and_motion": "O 92%; stretches B–O"}, {"frequency_cm-1": 762, "symmetry": "B", "area_percent_of_strongest": 1, "kinetic_energy_and_motion": "O 71%, B 28%; bends B₁₁O₂₂ groups"}, {"frequency_cm-1": 770, "symmetry": "B", "area_percent_of_strongest": 10, "kinetic_energy_and_motion": "O 63%, B 37%; bends B₁₁O₂₂ groups"}, {"frequency_cm-1": 770, "symmetry": "A", "area_percent_of_strongest": 30, "kinetic_energy_and_motion": "O 69%, B 31%; bends B₁₁O₂₂ groups"}, {"frequency_cm-1": 787, "symmetry": "B", "area_percent_of_strongest": 7, "kinetic_energy_and_motion": "O 66%, B 33%"}, {"frequency_cm-1": 859, "symmetry": "A", "area_percent_of_strongest": 20, "kinetic_energy_and_motion": "O 63%, B 35%; stretches B–O"}, {"frequency_cm-1": 882, "symmetry": "B", "area_percent_of_strongest": 5, "kinetic_energy_and_motion": "B 53%, O 46%; stretches B–O antisymmetrically"}, {"frequency_cm-1": 902, "symmetry": "B", "area_percent_of_strongest": 1, "kinetic_energy_and_motion": "B 55%, O 45%; stretches B–O"}, {"frequency_cm-1": 903, "symmetry": "A", "area_percent_of_strongest": 4, "kinetic_energy_and_motion": "B 53%, O 47%; stretches B–O"}, {"frequency_cm-1": 919, "symmetry": "B", "area_percent_of_strongest": 3, "kinetic_energy_and_motion": "O 73%, B 26%; stretches B–O"}, {"frequency_cm-1": 920, "symmetry": "A", "area_percent_of_strongest": 60, "kinetic_energy_and_motion": "O 62%, B 38%; stretches B–O"}, {"frequency_cm-1": 927, "symmetry": "B", "area_percent_of_strongest": 7, "kinetic_energy_and_motion": "O 57%, B 43%; stretches B–O"}, {"frequency_cm-1": 933, "symmetry": "A", "area_percent_of_strongest": 25, "kinetic_energy_and_motion": "O 75%, B 25%; stretches B–O"}, {"frequency_cm-1": 951, "symmetry": "B", "area_percent_of_strongest": 3, "kinetic_energy_and_motion": "O 55%, B 45%; stretches B–O antisymmetrically"}, {"frequency_cm-1": 961, "symmetry": "A", "area_percent_of_strongest": 28, "kinetic_energy_and_motion": "O 59%, B 40%; stretches B–O antisymmetrically"}, {"frequency_cm-1": 969, "symmetry": "B", "area_percent_of_strongest": 3, "kinetic_energy_and_motion": "O 55%, B 44%; stretches B–O antisymmetrically"}, {"frequency_cm-1": 1010, "symmetry": "A", "area_percent_of_strongest": 6, "kinetic_energy_and_motion": "B 59%, O 41%; stretches B–O antisymmetrically"}, {"frequency_cm-1": 1024, "symmetry": "A", "area_percent_of_strongest": 5, "kinetic_energy_and_motion": "O 89%; stretches B–O"}, {"frequency_cm-1": 1024, "symmetry": "B", "area_percent_of_strongest": 1, "kinetic_energy_and_motion": "O 89%; stretches B–O"}, {"frequency_cm-1": 1055, "symmetry": "A", "area_percent_of_strongest": 12, "kinetic_energy_and_motion": "B 63%, O 36%; stretches B–O"}, {"frequency_cm-1": 1065, "symmetry": "B", "area_percent_of_strongest": 5, "kinetic_energy_and_motion": "B 65%, O 34%; stretches B–O"}, {"frequency_cm-1": 1085, "symmetry": "A", "area_percent_of_strongest": 2, "kinetic_energy_and_motion": "B 74%, O 25%; stretches B–O"}, {"frequency_cm-1": 1088, "symmetry": "B", "area_percent_of_strongest": 1, "kinetic_energy_and_motion": "B 67%, O 32%; stretches B–O"}, {"frequency_cm-1": 1108, "symmetry": "A", "area_percent_of_strongest": 3, "kinetic_energy_and_motion": "B 62%, O 36%; stretches B–O"}, {"frequency_cm-1": 1174, "symmetry": "B", "area_percent_of_strongest": 1, "kinetic_energy_and_motion": "B 66%, O 34%; stretches B–O antisymmetrically"}, {"frequency_cm-1": 1187, "symmetry": "A", "area_percent_of_strongest": 13, "kinetic_energy_and_motion": "B 66%, O 33%; stretches B–O antisymmetrically"}, {"frequency_cm-1": 1235, "symmetry": "B", "area_percent_of_strongest": "<1", "kinetic_energy_and_motion": "B 74%, O 25%; stretches B–O"}, {"frequency_cm-1": 1261, "symmetry": "B", "area_percent_of_strongest": 3, "kinetic_energy_and_motion": "B 69%, O 31%; stretches B–O"}, {"frequency_cm-1": 1289, "symmetry": "A", "area_percent_of_strongest": 24, "kinetic_energy_and_motion": "B 70%, O 30%; stretches B–O"}, {"frequency_cm-1": 1294, "symmetry": "B", "area_percent_of_strongest": 3, "kinetic_energy_and_motion": "B 68%, O 32%; stretches B–O"}, {"frequency_cm-1": 1307, "symmetry": "A", "area_percent_of_strongest": 22, "kinetic_energy_and_motion": "B 68%, O 31%; stretches B–O"}, {"frequency_cm-1": 1393, "symmetry": "A", "area_percent_of_strongest": 1, "kinetic_energy_and_motion": "B 74%, O 26%; stretches B–O"}, {"frequency_cm-1": 1410, "symmetry": "A", "area_percent_of_strongest": 9, "kinetic_energy_and_motion": "B 71%, O 29%; stretches B–O"}, {"frequency_cm-1": 1420, "symmetry": "B", "area_percent_of_strongest": "<1", "kinetic_energy_and_motion": "B 72%, O 28%; stretches B–O"}, {"frequency_cm-1": 1435, "symmetry": "A", "area_percent_of_strongest": 11, "kinetic_energy_and_motion": "B 73%, O 27%; stretches B–O"}, {"frequency_cm-1": 1437, "symmetry": "B", "area_percent_of_strongest": 5, "kinetic_energy_and_motion": "B 72%, O 28%; stretches B–O"}, {"frequency_cm-1": 1480, "symmetry": "A", "area_percent_of_strongest": 54, "kinetic_energy_and_motion": "B 73%, O 26%; stretches B–O"}, {"frequency_cm-1": 1487, "symmetry": "B", "area_percent_of_strongest": 17, "kinetic_energy_and_motion": "B 73%, O 27%; stretches B–O"}], "optical_modes_by_where_symmetry_allows_them": {"Raman and infrared": "63A + 66B"}, "mean_electronic_permittivity": 2.37}, "ground_state": {"method": "r²SCAN", "program": "dft", "energy_above_hull_meV_per_atom": 2, "magnetic_order": "none"}, "notes_on_the_results": {"notes": ["Its lines under 50 cm⁻¹ aren't counted among the strongest, in the shares or in the efficiencies. They lie close to the laser's own line, and their areas go nearly as the inverse square of an unsure frequency. As calculated, and in percent of the strongest line above 50 cm⁻¹, those areas are 37 at 41, 55 at 46, 49 at 46 and 44 at 49 cm⁻¹.", "The line at 759 cm⁻¹ is 85% as strong as the strongest, so a small error could make them change places.", "In the vibration at 578 cm⁻¹, with the largest move of an atom taken as 0.1 Å, the first-order changes of length include −0.01 to +0.04 Å for B–O (1.33 to 1.49 Å long, and changing most at 1.49), −0.17 to +0.05 Å for Li–O (1.84 to 2.21 Å long, and changing most at 1.89) and −0.03 to +0.02 Å for Rb–O (2.70 to 3.21 Å long, and changing most at 2.94).", "For the three strongest lines above 50 cm⁻¹, the sites with at least 15% of the kinetic energy are: O11 (16%) in the A line at 578 cm⁻¹; O3 (37%) and O9 (21%) in the A line at 759 cm⁻¹; O10 (30%) in the A line at 159 cm⁻¹. An element's sites are numbered in the structure's order.", "Polar modes are given at their transverse frequencies, with only the Raman area that is scattered within about 15 cm⁻¹ of those. Their longitudinal and oblique waves scatter at other frequencies, up to 1500 cm⁻¹, and are left out of the lines, the total and the shares."]}, "run_times": {"this_property": ["r²SCAN DFPT Γ-point phonons, permittivity and Born charges with their ground state (44 atoms, 24 k-points, further k-points of its own for the field's response): 4.8 min on 16 vCPUs (Intel Xeon).", "r²SCAN DFPT Raman tensors and χ⁽²⁾ with their ground state (44 atoms, 18 k-points, further k-points of its own for the field's response): 3.0 min on 16 vCPUs (Intel Xeon).", "Together these used 2.1 vCPU-hours."]}}